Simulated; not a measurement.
{"formula": "RbRhUS3", "space_group": "Cmcm", "property": "magnetic ground state among collinear orders", "method": {"name": "r²SCAN", "program": "dft", "known_error": "On compounds of Ce, Yb and the actinides in our tests, it told rightly whether a magnet has a net moment or is an antiferromagnet in 29 of 41, and gave moments to 30 of 43 that have no magnetic order. Its competing phases and elements may have used any of our builds. Put on one zero, their energies agreed within 0.13 meV per atom in nine of ten, but about one magnetic run in fifty ended in another state."}, "notes": ["The moments are spins alone, and a site's is that within a sphere whose radius is about 0.4 of its atom's shortest bond.", "A label such as S2 counts that element's sites, in the structure's order.", "The values with spin–orbit coupling rest on a further run, with no atom moved and the spins started along c. All the others leave it out. A small change in an actinide's spin doesn't show that the coupling matters little.", "A partly filled 5f shell has several states in r²SCAN, and a calculation can end in one that is up to 0.1 eV per atom above the lowest, with another gap and another ranking of the magnetic orders.", "The moments on uranium are the spins alone, without the orbital moment, which opposes the spin and is usually as large or larger. The real moments on uranium, and their order, may be quite different, or they may vanish.", "r²SCAN puts the filled 5f levels of uranium too high and the empty ones too low, which can close a gap.", "r²SCAN can give a metal moments that are too large, or that the real one lacks, and can choose the wrong order."], "caution": "Some of these results are doubtful; see the notes after them.", "values": {"magnetic_order": "antiferromagnetic", "kind_of_order_is_decided_in_this_method": false, "net_moment_μB_per_formula_unit": 0.0, "site_moments_μB": {"U": [1.44, -1.44], "S2": [0.05, -0.05]}, "with_spin_orbit": {"sizes_of_spin_moments_μB": {"U": 1.24}}, "without_it_on_the_same_k_points": {"sizes_of_spin_moments_μB": {"U": 1.46}}, "list_of_orders": [{"order": "spins opposed in none of the U–U pairs at 3.74 Å, all at 5.10 Å and all at 7.79 Å", "energy_meV_per_magnetic_atom": -0.8}, {"order": "the ground state's order (spins opposed in none of the U–U pairs at 3.74 Å, all at 5.10 Å and none at 7.79 Å)", "energy_meV_per_magnetic_atom": -0.8}, {"order": "spins opposed in none of the U–U pairs at 3.74 Å, half at 5.10 Å and all at 7.79 Å", "energy_meV_per_magnetic_atom": -0.6}, {"order": "spins opposed in none of the U–U pairs at 3.74 Å, none at 5.10 Å and all at 7.79 Å", "energy_meV_per_magnetic_atom": -0.4}, {"order": "parallel spins", "energy_meV_per_magnetic_atom": 0}]}, "structure": {"cell": {"a": 3.752, "b": 15.052, "c": 10.239}, "sites": [["Rb", "4c", 0, 0.2588, 0.25], ["Rh", "4c", 0, 0.5347, 0.25], ["U", "4a", 0, 0, 0], ["S", "4c", 0, 0.9445, 0.25], ["S", "8f", 0, 0.3767, 0.5535]], "relaxed_in": "r²SCAN", "starting_structure": "a calculated one from the Alexandria database"}, "ground_state": {"method": "r²SCAN", "program": "dft", "energy_above_hull_meV_per_atom": 18}, "notes_on_the_results": {"notes": ["By their coarse meshes of k-points, the list's energies can be several meV off.", "The magnetic order is undecided, since the lowest states are too close to rank with confidence. One of them has a net moment of 1.1 μB per formula unit, and the values are for another. Spins are parallel out to 3.75 Å, and opposed in all of the U–U pairs at 5.12 Å and in all at 6.35 Å. The spins form alternating (001) layers, 5.1 Å apart. The pairs that S bridges at over 140° are U–S–U at 5.12 Å (144°), all opposed.", "This is the lowest state found from 11 collinear starts. The list's distances and energies, per U, are from rougher runs with fewer k-points, on the structure relaxed from parallel spins. With the two compared states relaxed and with the full k-points, this state lies 3.0 meV per U below parallel spins. The list leaves out further states, from +0.5 up.", "Spin–orbit coupling takes the ground state's density of states at the Fermi level from 0.33 to 0.40 per eV per atom."]}}